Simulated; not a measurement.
{"formula": "Sr4Tl2N", "space_group": "I4_1/amd", "property": "Bader charges", "method": {"name": "r²SCAN, with Bader's analysis of the density", "program": "our DFT code", "known_error": "In our tests on over 100 crystals, our DFT code's and VASP's mean charges of an element differed by 0.01 e in the median, and by about 0.3 e at most, in perchlorates, where our DFT code's match a calculation with all the electrons."}, "notes": ["A Bader charge is not an oxidation state: in a salt it's usually smaller, and in an alloy it also counts how the atoms share the space.", "Our own script averages the atoms' charges, and gives any maximum of the density on a bond between two like atoms of a non-metal or metalloid to those atoms.", "Electrons between the atoms, as in an electride, count as an atom's unless the density has a maximum there.", "The values leave out spin–orbit coupling."], "structure": {"origin_choice": 2, "cell": {"a": 5.242, "c": 30.538}, "sites": [["Sr", "8e", 0, 0.25, 0.1255], ["Sr", "8e", 0, 0.25, 0.7924], ["Tl", "8e", 0, 0.25, 0.286], ["N", "4a", 0, 0.75, 0.125]], "relaxed_in": "r²SCAN", "starting_structure": "a calculated one, made by putting other elements into a structure from the Materials Project or the Crystallography Open Database and relaxing it with the learned potential PET-OMat"}, "values": {"mean_charges_e": {"Sr": 1.29, "Tl": -1.56, "N": -2.04}, "mean_basin_volumes_Å3": {"Sr": 21.9, "Tl": 50.5, "N": 21.2}}, "ground_state": {"method": "r²SCAN", "program": "our DFT code", "energy_above_hull_meV_per_atom": 0, "magnetic_order": "none"}, "run_times": {"this_property": ["Our DFT code, r²SCAN single point with Bader charges (14 atoms, 200 k-points, spin-polarised): 64 s on 16 vCPUs (Intel Xeon)."]}}